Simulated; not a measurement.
{"formula": "Cu2Au3In", "space_group": "Cmmm", "property": "electric field gradients and quadrupole couplings", "method": {"name": "r²SCAN", "program": "dft", "known_error": "These runs use's own PAW data, which differ from the ground state's."}, "notes": ["The gradients are for atoms at rest. Vzz is the tensor's principal value of largest size. A coupling is the size of eQVzz/h, for the isotope's tabulated quadrupole moment Q (Stone, IAEA, INDC(NDS)-0833, 2021). A site's number counts its element's sites in the structure's order.", "Spin–orbit coupling is left out, which can move the gradients at and beside Au and In. In our tests it moved some heavy elements' by next to nothing, and Bi's in Bi₂Se₃ by over half."], "caution": "Some of these results are doubtful; see the notes after them.", "values": {"sites": {"Cu1": {"Vzz_1e21_V_per_m2": -0.67, "asymmetry": 0.33, "isotope": "63Cu", "quadrupole_coupling_size_MHz": 3.58, "highest_NQR_line_MHz": 1.82}, "Cu2": {"Vzz_1e21_V_per_m2": -1.87, "asymmetry": 0.7, "isotope": "63Cu", "quadrupole_coupling_size_MHz": 9.94, "highest_NQR_line_MHz": 5.36}, "Cu3": {"Vzz_1e21_V_per_m2": 1.24, "asymmetry": 0.27, "isotope": "63Cu", "quadrupole_coupling_size_MHz": 6.62, "highest_NQR_line_MHz": 3.35}, "Au1": {"Vzz_1e21_V_per_m2": -3.68, "asymmetry": 0.35, "Vzz_axis": "along a", "isotope": "197Au", "quadrupole_coupling_size_MHz": 48.7, "highest_NQR_line_MHz": 24.8}, "Au2": {"Vzz_1e21_V_per_m2": 4.9, "asymmetry": 0.88, "Vzz_axis": "at 24° to its shortest bond (to Cu)", "isotope": "197Au", "quadrupole_coupling_size_MHz": 64.8, "highest_NQR_line_MHz": 36.4}, "In": {"Vzz_1e21_V_per_m2": 3.82, "asymmetry": 0.35, "isotope": "115In", "quadrupole_coupling_size_MHz": 71.4, "highest_NQR_line_MHz": 11.8}}}, "structure": {"cell": {"a": 4.329, "b": 13.01, "c": 6.898}, "sites": [["Cu", "2a", 0, 0, 0], ["Cu", "2d", 0, 0, 0.5], ["Cu", "4i", 0, 0.3268, 0], ["Au", "4l", 0, 0.5, 0.218], ["Au", "8n", 0, 0.1619, 0.2305], ["In", "4j", 0, 0.344, 0.5]], "relaxed_in": "r²SCAN", "starting_structure": "a calculated one from the Alexandria database"}, "ground_state": {"method": "r²SCAN", "program": "dft", "energy_above_hull_meV_per_atom": 46, "magnetic_order": "none"}, "notes_on_the_results": {"notes": ["At Au1, a coarser mesh of k-points changes the gradient by 11%.", "At Au2, a coarser mesh of k-points changes the gradient by 8%.", "By Löwdin's projections in the DFT code, Au1's d orbitals hold 9.74 electrons, and dxy + dx²−y² − (dxz + dyz)/2 − dz² is −0.03, with z along the axis of Vzz; Au2's d orbitals hold 9.73 electrons, and dxy + dx²−y² − (dxz + dyz)/2 − dz² is +0.01, with z along the axis of Vzz. These counts move charge from anions to cations, so they compare only between sites with like neighbours, and to about 0.03 electron. A positive imbalance makes Vzz more positive, but uneven p orbitals, which aren't counted, often outweigh it.", "The gradient at Au1 and Au2 is less sure than the known error says. Those of linear gold(I) were 11 to 38% too small, and those of square-planar gold(III) up to 1.9 mm/s off, most of all where the measured one is near zero.", "At Cu1, Cu2, Cu3 and In, a coarser mesh of k-points may change the gradient by up to a quarter, or by 0.04 × 10²¹ V/m² where it is small.", "Where the asymmetry is near 1, Vzz's sign and axis say little."]}, "run_times": {"this_property": ["r²SCAN single point with electric field gradients (12 atoms, 960 k-points): 70 s on 4 vCPUs (Intel Xeon).", "r²SCAN single point with electric field gradients on a coarser k-mesh as a check (12 atoms, 480 k-points): 87 s on 4 vCPUs (Intel Xeon).", "r²SCAN single point (12 atoms, 480 k-points): 18 s on 16 vCPUs (AMD EPYC).", "Together these used 15 vCPU-minutes."]}}